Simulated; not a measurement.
{"formula": "BaZnFe6O11", "space_group": "R-3m", "property": "band gap", "method": {"name": "HSE06, without phonons or spin–orbit coupling", "program": "dft", "known_error": "In our tests on 44 magnetic insulators of 3d metals, HSE06 missed the measured gap, mostly an edge of absorption, by 0.7 eV on average, and was usually too wide."}, "notes": ["The least direct gap is taken within one spin.", "Excitations within a partly filled d shell can absorb light far below this gap.", "Coordinates of k are in the reciprocal axes of the conventional cell.", "The remaining notes are on the crystal's structure and ground state.", "r²SCAN+U can choose the wrong magnetic order, or give one to a crystal that really has none."], "structure": {"cell": {"a": 5.887, "c": 43.657}, "sites": [["Ba", "6c", 0, 0, 0.2008], ["Zn", "6c", 0, 0, 0.3477], ["Fe", "3a", 0, 0, 0], ["Fe", "3b", 0, 0, 0.5], ["Fe", "6c", 0, 0, 0.124], ["Fe", "6c", 0, 0, 0.4339], ["Fe", "18h", 0.1639, 0.8361, 0.7232], ["O", "6c", 0, 0, 0.0814], ["O", "6c", 0, 0, 0.302], ["O", "18h", 0.153, 0.847, 0.0293], ["O", "18h", 0.158, 0.842, 0.5287], ["O", "18h", 0.1631, 0.8369, 0.2513]], "relaxed_in": "r²SCAN+U (U = 2.5 eV on Fe)", "starting_structure": "a calculated one from the Materials Project"}, "values": {"band_gap_eV": 2.64, "gap_type": "between opposite spins", "valence_top_at": "Γ", "conduction_bottom_at": "Γ", "least_direct_gap_eV": 3.08, "least_direct_gap_at": "zone-boundary point k = (0, 0, 1.5)", "sizes_of_the_largest_moments_within_atomic_spheres_μB": {"Fe": 4.06, "O": 0.32}}, "ground_state": {"method": "r²SCAN+U", "program": "dft", "energy_above_hull_meV_per_atom": 10, "band_gap_eV": 1.72, "magnetic_order": "ferrimagnetic"}, "notes_on_the_results": {"notes": ["The valence top is in the majority spin, and the conduction bottom in the other.", "The remaining notes are on the crystal's structure and ground state.", "The crystal's relaxation began in space group Cm with 38 atoms in the primitive cell, and ended within 0.03 Å of the higher symmetry of space group R-3m."]}, "run_times": {"this_property": ["HSE06 single point with band energies (38 atoms, 24 k-points, bands at 5 k-points, spin-polarised): 8.4 min on 32 vCPUs (Intel Xeon)."]}}